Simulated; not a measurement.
{"formula": "Sr3GaP3", "space_group": "Cmce", "property": "band gap under pressure", "method": {"name": "r²SCAN+rVV10, from cells of slightly less and more volume with the shape and atoms relaxed, at 0 K", "program": "dft", "known_error": "In our tests of r²SCAN on nine mostly stiff crystals without moments, the gap's dE/d ln V was on average 1.0 eV from the measured one and its dE/dP 7 meV per GPa, though a soft crystal's error per GPa can be many times that."}, "caution": "The crystal's structure or ground state is in some doubt; see the notes after the results.", "values": {"gap_slope_with_pressure_meV_per_GPa": -23.8, "gap_slope_with_log_volume_eV": 1.26, "least_direct_gap_slope_with_log_volume_eV": 1.26, "hydrostatic_bulk_modulus_GPa": 53.1}, "structure": {"cell": {"a": 18.733, "b": 6.382, "c": 12.385}, "sites": [["Sr", "8f", 0, 0.1781, 0.1492], ["Sr", "16g", 0.1764, 0.1901, 0.8692], ["Ga", "8d", 0.4138, 0, 0], ["P", "8f", 0, 0.2042, 0.3983], ["P", "16g", 0.1588, 0.2044, 0.6199]], "relaxed_in": "r²SCAN+rVV10", "starting_structure": "a measured one from the Crystallography Open Database"}, "ground_state": {"method": "r²SCAN+rVV10", "program": "dft", "energy_above_hull_meV_per_atom": 0, "band_gap_eV": 0.98, "magnetic_order": "none"}, "notes_on_the_results": {"notes": ["With 2% less and more volume (steps of 0.02 in ln V), and the shape and atoms relaxed, the pressure changes by +1.11 and −1.02 GPa, which is a bulk modulus of 53.1 GPa. Each 1% of volume changes a by 0.35%, b by 0.34% and c by 0.30%.", "The r²SCAN+rVV10 gap changes by −27 meV when squeezed and by +23 meV when stretched, so dE/d ln V is 1.26 eV and dE/dP is −23.8 meV per GPa.", "The gap stays direct, so the least direct gap has nearly the same slope.", "The remaining notes are on the crystal's structure and ground state.", "Learned potentials relaxed some other structures of this formula and put them higher, and DFT didn't calculate them, so one may still be lower.", "At its size, the gap in r²SCAN+rVV10 is typically 20 to 40% too narrow, by our tests, and can be under half the real one."]}, "run_times": {"this_property": ["r²SCAN+rVV10 relaxation in a fixed cell, 6 runs (28 atoms, 48 k-points): from 22 s (2 steps) to 36 s (3 steps) on 16 vCPUs (AMD EPYC), summing to 2.9 min.", "r²SCAN+rVV10 single point with band energies, 3 runs (28 atoms, bands at 46 k-points): from 24 s (45 k-points) to 28 s (12 k-points) on 16 vCPUs (AMD EPYC), summing to 77 s.", "Together these used 67 vCPU-minutes."]}}